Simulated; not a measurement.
{"film": "organosilicate glass (SiCOH) with two methyl groups to three Si", "guest": "Ti", "method": "Plane-wave PAW DFT in our DFT code, at Γ, in fixed periodic cells with one added atom of the guest. Many starts were proposed by a learned potential, and r²SCAN found every structure here, with a cutoff of 330 eV, coarse grids and a held total spin. Energies are single points at those structures, with a free spin and the program's search for lower electronic states, in r²SCAN, r²SCAN+rVV10 and PBEsol at 570 eV, and in HSE06 and DD-PBE0 at 510 eV. (The cutoffs are smooth, and the program's warnings quote their upper ends, 10% higher.) Another method may prefer another site, spin or path than r²SCAN's. DD-PBE0 is PBE0 with 1/ε∞ of exact exchange, here 0.48. A full shell with a wide gap was tested for a magnetic state only in r²SCAN. There is no spin–orbit coupling, and no thermal or zero-point term. A cell's highest filled and lowest empty Kohn–Sham levels are given where they lie at the guest, shifted for its images, which can put them outside the gap.", "cells": "The film is modelled by 5 periodic cells, with no surface, which were chosen from 12 for a low energy and a wide gap. Each was built from chosen groups, with no dangling bond, by Wooten, Winer and Weaire's bond switching on our own rough springs, at a chosen 1.45 g/cm³, so its chemistry is assumed, and a deposited film has more defects. The learned potential PET-MAD-S 1.6 then relaxed each, with or without a brief anneal, and kept whichever of 50 or more local disturbances lowered it, and r²SCAN+rVV10 relaxed it to zero stress. This record uses 4 of them.", "check_against_measurements": "We found no measured energy of solution or charge level to check these against. Ten ions' bonds in silica, two silicate glasses and As₂Se₃ were a mean of 3.7% from those in X-ray absorption, and mostly too long, which missed our mark of 3%. The measured ions have compensating charges nearby, which these lack, and six are in a glass of another composition.", "known_errors": "Cells scatter by a median 0.14 eV, and in 10 trials another seed's first search moved the stablest energy by a mean of 0.15 eV (each about 6% of a typical one), and at worst by 0.65 eV. In cells four times as large, 9 energies at charge +1 moved by a mean of 0.02 eV (about 1%), 16 at +2 by 0.10 eV (2%), and 10 at higher charges by 0.25 eV (5%), and at worst by 0.53 eV. About a tenth of charged sites have a potential that is centred away from the guest, and can be further off. VASP's r²SCAN, at the same structures, differed from 21 energies of solution by a mean of 0.04 eV (1.5%). A search twice as hard found a site over 0.1 eV lower for 16 of 81 charges, and ended that much higher for 3. Real films have rarer and deeper sites, and other defects, than a few small cells do, and their density may differ.", "film_alone": {"atoms_in_a_cell": {"Si": 27, "C": 18, "O": 45, "H": 54}, "density_g_per_cm3": 1.6, "r²SCAN_permittivity_at_Γ_as_a_median_of_three_cells": {"static": 3.08, "optical": 2.09}, "gap_at_Γ_eV": {"r²SCAN": 6.3, "r²SCAN+rVV10": 6.16, "PBEsol": 5.66, "HSE06": 7.13, "DD-PBE0": 9.95}}, "definitions": "An energy of solution is that of moving one atom from its own crystal (hcp Ti, relaxed in each semilocal method on a dense mesh), or from the vacuum, to the lowest site found in a cell. Any electrons go to or from the middle of that method's gap. A real contact sets another Fermi level, and each eV higher adds the charge × 1 eV, so a negative energy needn't mean that the metal dissolves. A charge is the whole cell's, and needn't be the guest's oxidation state. Its images are corrected by Kumagai and Oba's scheme. Charges from 0 to +2 were tried. A learned potential relaxed over 100 starts in a cell, in its voids and its bonds, and at each charge r²SCAN relaxed the lowest few and some others. The guest replaces no atom, so a slow reaction with the film could end lower. A charge has values only if r²SCAN leaves no loose electron, hole or spin in the film in at least half of the cells, though the film's own bonds may take up or give a pair of electrons. A level under 0 or over the gap lies in a band. Two of the film's atoms count as bonded up to 0.33 Å over their covalent radii's sum, unless both are Si, Ge, B or P and they share two or more N, O or C neighbours. A bond is listed as broken or made only if their distance also changes by over 0.5 Å, and a metal's contacts with metals, Si or Ge aren't listed.", "stablest_charge_at_mid-gap": {"r²SCAN": "+1", "r²SCAN+rVV10": "+1", "PBEsol": "+1", "HSE06": "+1", "DD-PBE0": "+2"}, "its_mean_energy_of_solution_eV": {"from_its_crystal": {"r²SCAN": 1.37, "r²SCAN+rVV10": 1.27, "PBEsol": 1.8}, "from_the_free_atom": {"r²SCAN": -3.27, "r²SCAN+rVV10": -3.61, "PBEsol": -4.02, "HSE06": -3.24, "DD-PBE0": -3.78}}, "references'_moments_μB": {"the_free_atom": {"r²SCAN": 4.0, "r²SCAN+rVV10": 4.0, "PBEsol": 4.0, "HSE06": 2.0, "DD-PBE0": 2.0}}, "mean_charge_levels_over_the_valence_edge_eV": {"r²SCAN": {"+2/+1": 2.59, "+1/0": 3.93}, "r²SCAN+rVV10": {"+2/+1": 2.63, "+1/0": 3.91}, "PBEsol": {"+2/+1": 2.01, "+1/0": 3.67}, "HSE06": {"+2/+1": 3.43, "+1/0": 4.7}, "DD-PBE0": {"+2/+1": 5.61, "+1/0": 6.47}}, "methods_agree_on": {"the_stablest_charge": false, "the_sign_from_its_crystal": true, "the_sign_from_the_free_atom": true}, "by_charge": {"0": {"mean_from_its_crystal_eV": {"r²SCAN": 2.15, "r²SCAN+rVV10": 2.1, "PBEsol": 2.64}, "mean_from_the_free_atom_eV": {"r²SCAN": -2.49, "r²SCAN+rVV10": -2.77, "PBEsol": -3.19, "HSE06": -2.11, "DD-PBE0": -1.65}, "r²SCAN_lowest_sites": {"cell 1": {"from_its_crystal_eV": 2.26, "film's_bonds_changed": {"broken": {"Si–O": 2, "C–H": 1}, "made": {"Si–C": 1, "Si–H": 1}}, "neighbours_Å": "O 1.85, O 1.89, O 2.21", "guest's_Bader_charge_e": 1.5, "cell's_moment_μB": 2.0, "guest's_Hirshfeld_moment_μB": 1.67, "highest_filled_level": {"over_the_film's_valence_edge_eV": 4.27, "share_on_the_guest": 0.82}, "lowest_empty_level": {"over_the_film's_valence_edge_eV": 6.15, "share_on_the_guest": 0.62}, "atoms_within_3.6_Å_of_the_guest_xyz": "O -0.07 -1.00 1.55; O 0.12 -0.55 -1.80; O 0.21 2.01 0.88; H 2.29 1.15 -1.09; H -2.69 0.80 0.84; Si -1.07 -0.67 -2.86; Si 1.87 2.30 1.04; H -0.21 2.52 -1.87; H -2.04 0.51 2.44; O -2.35 0.20 -2.24; C -2.42 1.29 1.78; Si -1.19 2.63 1.58; Si 0.62 -1.79 2.77; C 2.62 2.08 -0.62; H 2.37 -0.73 -2.36; O 2.44 1.24 2.11; O 2.00 -2.82 -0.15; O 3.43 -0.79 0.74"}, "cell 2": {"from_its_crystal_eV": 2.35, "film's_bonds_changed": {"broken": {"Si–O": 1, "C–H": 1}, "made": {"Si–H": 1}}, "neighbours_Å": "O 1.96, C 2.24, O 2.28, O 2.32, O 2.54", "guest's_Bader_charge_e": 1.48, "cell's_moment_μB": 2.0, "guest's_Hirshfeld_moment_μB": 1.74, "highest_filled_level": {"over_the_film's_valence_edge_eV": 5.08, "share_on_the_guest": 0.82}, "lowest_empty_level": {"over_the_film's_valence_edge_eV": 6.38, "share_on_the_guest": 0.74}, "atoms_within_3.6_Å_of_the_guest_xyz": "O 0.85 1.68 -0.53; C 0.70 -2.12 0.13; O -2.20 -0.08 -0.59; O 1.56 -0.13 1.71; O -0.56 0.08 -2.47; H -0.12 -2.58 0.69; Si 2.10 -1.63 1.13; H 0.90 -2.71 -0.77; Si -2.12 0.44 -2.17; Si 1.94 2.08 -1.63; H -0.18 -1.46 3.02; Si 2.13 1.22 2.45; H -1.84 2.43 1.78; Si -3.48 -0.81 0.19"}, "cell 3": {"from_its_crystal_eV": 1.78, "film's_bonds_changed": {"broken": {"Si–O": 1, "C–H": 2}, "made": {"Si–H": 1}}, "neighbours_Å": "H 1.68, O 1.82, C 2.13, C 2.15, O 2.36, O 2.55", "guest's_Bader_charge_e": 2.0, "cell's_moment_μB": 0, "highest_filled_level": {"over_the_film's_valence_edge_eV": 1.62, "share_on_the_guest": 0.27}, "lowest_empty_level": {"over_the_film's_valence_edge_eV": 4.96, "share_on_the_guest": 0.74}, "atoms_within_3.6_Å_of_the_guest_xyz": "H -1.47 -0.26 0.77; O -0.76 1.25 -1.07; C -0.03 -2.11 -0.24; C 0.53 0.41 2.04; O 2.04 1.19 0.05; H 0.59 -2.38 0.63; O 1.24 -0.69 -2.12; H -0.06 1.28 2.35; H 0.30 -0.42 2.70; H -0.99 -2.60 -0.16; Si 2.24 0.79 1.66; Si 0.82 -2.28 -1.83; Si -1.85 1.55 -2.24"}, "cell 4": {"from_its_crystal_eV": 2.21, "film's_bonds_changed": {"broken": {"Si–O": 1}}, "neighbours_Å": "O 1.92, O 2.22, O 2.25, H 2.34, O 2.41, Si 2.57", "guest's_Bader_charge_e": 1.46, "cell's_moment_μB": 2.0, "guest's_Hirshfeld_moment_μB": 1.57, "highest_filled_level": {"over_the_film's_valence_edge_eV": 4.34, "share_on_the_guest": 0.7}, "lowest_empty_level": {"over_the_film's_valence_edge_eV": 5.86, "share_on_the_guest": 0.77}, "atoms_within_3.6_Å_of_the_guest_xyz": "O 0.48 -1.37 1.26; O -1.73 -1.15 -0.79; O 1.63 1.45 -0.52; H -0.88 1.10 -1.86; O 0.58 -1.74 -1.56; Si -0.65 1.81 1.71; Si 0.54 2.75 -0.51; C -0.78 2.19 -1.69; Si -0.95 -2.30 -1.71; O 2.88 -0.79 -0.79; Si 0.18 -1.67 2.79; Si 3.16 0.80 -0.58; O 0.03 3.18 0.96; Si 2.20 -1.89 -1.74; H -1.77 2.56 -1.40; Si -3.24 -1.11 -0.06; O -3.51 0.37 0.49"}}}, "+1": {"mean_from_its_crystal_eV": {"r²SCAN": 1.37, "r²SCAN+rVV10": 1.27, "PBEsol": 1.8}, "mean_from_the_free_atom_eV": {"r²SCAN": -3.27, "r²SCAN+rVV10": -3.61, "PBEsol": -4.02, "HSE06": -3.24, "DD-PBE0": -3.15}, "r²SCAN_lowest_sites": {"cell 1": {"from_its_crystal_eV": 1.45, "charge_correction_in_that_eV": 0.5, "film's_bonds_changed": {"broken": {"C–H": 1}}, "neighbours_Å": "H 1.72, C 2.07, O 2.15, O 2.20, O 2.35, O 2.42", "guest's_Bader_charge_e": 1.77, "cell's_moment_μB": 1.0, "guest's_Hirshfeld_moment_μB": 0.93, "highest_filled_level": {"over_the_film's_valence_edge_eV": 2.38, "share_on_the_guest": 0.82}, "lowest_empty_level": {"over_the_film's_valence_edge_eV": 3.84, "share_on_the_guest": 0.76}, "atoms_within_3.6_Å_of_the_guest_xyz": "H 1.29 1.12 -0.10; C -0.68 1.16 -1.58; O -1.05 0.52 1.81; O 0.58 -1.92 -0.91; O 1.24 -0.29 1.97; O -1.71 -1.71 0.03; H 0.02 0.86 -2.39; H -1.66 0.72 -1.82; Si 0.09 0.27 3.01; Si -0.70 -2.92 -0.49; H 2.82 -0.01 -1.56; Si -2.70 0.72 2.01; Si -0.78 2.98 -1.58; Si 2.02 -2.31 -1.72"}, "cell 2": {"from_its_crystal_eV": 1.4, "charge_correction_in_that_eV": 0.51, "film's_bonds_changed": {"broken": {"Si–O": 1, "C–H": 1}, "made": {"Si–H": 1}}, "neighbours_Å": "O 1.81, C 2.09, O 2.13, O 2.14", "guest's_Bader_charge_e": 1.87, "cell's_moment_μB": 1.0, "guest's_Hirshfeld_moment_μB": 0.94, "highest_filled_level": {"over_the_film's_valence_edge_eV": 1.59, "share_on_the_guest": 0.86}, "lowest_empty_level": {"over_the_film's_valence_edge_eV": 3.34, "share_on_the_guest": 0.81}, "atoms_within_3.6_Å_of_the_guest_xyz": "O 1.08 1.45 -0.12; C 0.77 -1.91 0.35; O -2.09 -0.04 -0.37; O -0.42 0.15 -2.09; H -0.05 -2.38 0.92; H 0.98 -2.51 -0.53; Si -2.05 0.48 -1.96; O 1.80 -0.21 2.24; Si 2.22 -1.58 1.41; Si 2.13 2.04 -1.23; Si 0.73 0.39 -3.28; O 1.99 1.06 -2.54; O -2.66 -0.91 1.99; Si -3.33 -0.78 0.53"}, "cell 3": {"from_its_crystal_eV": 1.29, "charge_correction_in_that_eV": 0.52, "film's_bonds_changed": {"broken": {"Si–O": 1, "C–H": 1}, "made": {"Si–H": 1}}, "neighbours_Å": "O 1.78, O 2.10, O 2.12, H 2.16, C 2.16", "guest's_Bader_charge_e": 1.88, "cell's_moment_μB": 1.0, "guest's_Hirshfeld_moment_μB": 0.89, "highest_filled_level": {"over_the_film's_valence_edge_eV": 1.71, "share_on_the_guest": 0.8}, "lowest_empty_level": {"over_the_film's_valence_edge_eV": 3.38, "share_on_the_guest": 0.77}, "atoms_within_3.6_Å_of_the_guest_xyz": "O -1.37 0.96 -0.61; O 0.90 -0.74 -1.74; O 1.73 1.15 0.45; H -0.41 -0.38 2.08; C -0.23 -2.14 0.18; C 0.13 0.47 2.57; H 0.36 -2.54 1.00; H -1.27 -2.46 0.30; Si 0.48 -2.39 -1.46; H -0.48 1.37 2.50; Si 1.90 0.77 2.07; O 1.99 1.59 -2.08; Si -2.27 1.50 -1.88; Si 2.41 2.23 -0.65; Si 1.82 0.16 -2.83; O 2.73 -0.59 2.12"}, "cell 4": {"from_its_crystal_eV": 1.34, "charge_correction_in_that_eV": 0.54, "film's_bonds_changed": {"broken": {"Si–O": 1}}, "neighbours_Å": "O 1.77, O 2.16, O 2.17, O 2.18, Si 2.56", "guest's_Bader_charge_e": 1.7, "cell's_moment_μB": 1.0, "guest's_Hirshfeld_moment_μB": 0.88, "highest_filled_level": {"over_the_film's_valence_edge_eV": 1.86, "share_on_the_guest": 0.82}, "lowest_empty_level": {"over_the_film's_valence_edge_eV": 3.47, "share_on_the_guest": 0.75}, "atoms_within_3.6_Å_of_the_guest_xyz": "O -0.40 1.53 0.78; O -1.87 -0.72 -0.80; O 1.98 0.14 -0.86; O 0.33 -1.55 -1.51; Si 0.00 -0.81 2.43; Si 1.91 -1.18 -1.86; Si -1.27 -1.89 -1.85; H 2.64 -0.92 1.67; O 1.57 2.69 -1.03; Si 2.77 1.64 -0.88; Si -0.67 2.92 1.59; Si -3.38 -0.43 -0.09; H -1.68 2.66 -1.45; O -1.58 -1.00 2.93; O 0.58 0.30 3.50; O -3.36 1.08 0.46"}}}, "+2": {"mean_from_its_crystal_eV": {"r²SCAN": 1.93, "r²SCAN+rVV10": 1.71, "PBEsol": 2.62}, "mean_from_the_free_atom_eV": {"r²SCAN": -2.72, "r²SCAN+rVV10": -3.16, "PBEsol": -3.2, "HSE06": -3.1, "DD-PBE0": -3.78}, "r²SCAN_lowest_sites": {"cell 1": {"from_its_crystal_eV": 2.06, "charge_correction_in_that_eV": 1.98, "film's_bonds_changed": "none", "neighbours_Å": "O 2.17, O 2.18, O 2.26, H 2.29, O 2.35, H 2.36, O 2.44", "guest's_Bader_charge_e": 1.6, "cell's_moment_μB": 2.0, "guest's_Hirshfeld_moment_μB": 1.76, "highest_filled_level": {"over_the_film's_valence_edge_eV": 0.73, "share_on_the_guest": 0.82}, "lowest_empty_level": {"over_the_film's_valence_edge_eV": 2.67, "share_on_the_guest": 0.8}, "atoms_within_3.6_Å_of_the_guest_xyz": "O -1.24 1.33 1.18; O 0.17 -1.27 -1.76; O 1.16 1.33 1.43; H 0.29 2.07 -0.93; O -2.01 -1.05 -0.58; H 0.29 -1.42 1.87; O 2.36 -0.54 0.34; H -1.26 1.45 -1.68; C -0.34 2.00 -1.84; H -1.51 -1.22 2.03; Si -1.24 -2.16 -1.56; Si -0.14 1.89 2.31; C -0.59 -1.52 2.53; H 0.23 1.54 -2.64; Si 2.65 0.62 1.49; Si 1.53 -1.59 -2.71; Si -2.88 1.61 1.18; H -0.23 -3.55 0.19"}, "cell 2": {"from_its_crystal_eV": 1.51, "charge_correction_in_that_eV": 2.05, "film's_bonds_changed": "none", "neighbours_Å": "O 2.21, O 2.25, O 2.27, O 2.29, O 2.32, O 2.34, O 2.35", "guest's_Bader_charge_e": 1.61, "cell's_moment_μB": 2.0, "guest's_Hirshfeld_moment_μB": 1.72, "highest_filled_level": {"over_the_film's_valence_edge_eV": 1.1, "share_on_the_guest": 0.83}, "lowest_empty_level": {"over_the_film's_valence_edge_eV": 3.25, "share_on_the_guest": 0.81}, "atoms_within_3.6_Å_of_the_guest_xyz": "O -2.02 0.82 -0.36; O 1.29 1.06 -1.52; O -0.32 -0.68 -2.15; O -0.47 1.78 1.36; O 2.18 0.38 0.70; O -0.95 -1.00 1.89; O 0.64 -2.22 0.42; Si 0.34 -2.04 2.04; Si -2.11 1.71 1.05; Si 0.93 0.13 -2.83; Si 2.64 1.31 -0.59; O 1.57 -1.20 2.68; Si 2.36 0.18 2.35; Si -1.46 -1.87 -2.44; Si 0.46 -3.39 -0.76; Si -3.33 0.15 -1.16; O -0.99 -3.08 -1.46"}, "cell 3": {"from_its_crystal_eV": 2.26, "charge_correction_in_that_eV": 2.01, "film's_bonds_changed": "none", "neighbours_Å": "O 2.15, O 2.27, O 2.28, O 2.32, O 2.39, O 2.41", "guest's_Bader_charge_e": 1.61, "cell's_moment_μB": 2.0, "guest's_Hirshfeld_moment_μB": 1.76, "highest_filled_level": {"over_the_film's_valence_edge_eV": 0.65, "share_on_the_guest": 0.85}, "lowest_empty_level": {"over_the_film's_valence_edge_eV": 2.12, "share_on_the_guest": 0.83}, "atoms_within_3.6_Å_of_the_guest_xyz": "O -0.67 0.58 -1.96; O 0.89 2.09 0.10; O -1.84 0.61 1.19; O 0.18 -1.73 1.53; O 1.41 -0.72 -1.79; O -1.81 -1.58 -0.01; Si 0.81 0.49 -2.76; Si -2.89 -0.36 0.32; Si -0.99 -2.72 0.84; Si -1.41 1.22 2.69; O -0.33 0.14 3.26; O -3.14 0.36 -1.10; Si 0.92 2.76 1.66; Si -2.27 0.82 -2.40; O 1.61 1.83 -2.40; Si 0.28 -1.35 3.17; O -0.56 2.54 2.30; H 2.22 0.87 2.58; Si 1.49 2.97 -1.24"}, "cell 4": {"from_its_crystal_eV": 1.89, "charge_correction_in_that_eV": 1.95, "film's_bonds_changed": "none", "neighbours_Å": "O 2.18, O 2.20, O 2.25, O 2.33, O 2.33, O 2.35, O 2.84", "guest's_Bader_charge_e": 1.61, "cell's_moment_μB": 2.0, "guest's_Hirshfeld_moment_μB": 1.74, "highest_filled_level": {"over_the_film's_valence_edge_eV": 1.09, "share_on_the_guest": 0.84}, "lowest_empty_level": {"over_the_film's_valence_edge_eV": 2.72, "share_on_the_guest": 0.8}, "atoms_within_3.6_Å_of_the_guest_xyz": "O -0.07 1.02 1.93; O 1.69 -0.54 -1.30; O -0.97 -1.95 -0.57; O -1.28 1.04 -1.64; O 1.44 -1.58 0.93; O -1.81 -0.63 1.35; O 0.79 2.45 -1.19; Si -1.71 -2.22 0.90; Si -1.66 0.68 2.35; Si 2.57 -1.49 -0.26; Si -0.09 1.88 -2.44; H 2.57 1.82 0.67; Si 1.25 -0.71 -2.90; Si -1.28 -2.24 -2.18; O 0.68 0.75 -3.29; O 0.09 -1.82 -2.94; Si 1.11 1.97 2.68; Si 0.97 -2.65 2.14; O -0.60 -3.00 1.78; Si -2.70 0.40 -2.27"}}}}, "doubts": ["The cells are too small for a higher charge, which may be stabler.", "Some of these results are doubtful; see the notes after them."], "notes_on_the_results": {"doubts": ["At charge 0, the cells' sites rank quite differently in PBEsol and DD-PBE0 than in r²SCAN, so the mean there is probably too high, and its levels unsure."]}, "run_times": ["the guest's starting places, by geometry alone, 4 runs: 18 s each on 4 vCPUs (Intel Xeon).", "relaxations with a learned potential, and not DFT, 24 runs (145 atoms): 8 to 38 s each on one shared H100.", "relaxations at each charge, in r²SCAN at the searches' cutoff, in our DFT code, 4 runs (145 atoms): 156 to 207 s each on one H100.", "relaxations at each charge, in r²SCAN at the searches' cutoff, in our DFT code, 4 runs (145 atoms): 689 to 1,724 s each on 4 vCPUs (AMD EPYC 9755).", "single points in r²SCAN, then r²SCAN+rVV10, then PBEsol, with the search for lower states, in our DFT code, 16 runs (144 to 145 atoms): 49 to 431 s each on 8 vCPUs (AMD EPYC, AMD EPYC 9755).", "single points in HSE06, then DD-PBE0, with the search for lower states, in our DFT code, 4 runs (144 atoms): 18 to 22 s each on one H200.", "single points in HSE06, then DD-PBE0, with the search for lower states, in our DFT code, 12 runs (145 atoms): 30 to 60 s each on one H100.", "relaxations of the film with the guest taken out, in r²SCAN at the searches' cutoff, in our DFT code, 4 runs (144 atoms): 318 to 544 s each on 4 vCPUs (AMD EPYC 9755).", "single points in r²SCAN, with the search for lower states, in our DFT code, 4 runs (144 atoms): 96 to 133 s each on 8 vCPUs (AMD EPYC 9755).", "the free atom in r²SCAN, in our DFT code (1 atoms): 245 s on 8 vCPUs (AMD EPYC).", "the free atom in r²SCAN+rVV10, in our DFT code (1 atoms): 95 s on 8 vCPUs (AMD EPYC).", "the free atom in PBEsol, in our DFT code (1 atoms): 60 s on 8 vCPUs (AMD EPYC).", "the free atom in HSE06, in our DFT code (1 atoms): 80 s on 8 vCPUs (AMD EPYC).", "the free atom in DD-PBE0, in our DFT code (1 atoms): 191 s on 8 vCPUs (AMD EPYC).", "the guest's own crystal, relaxed in r²SCAN, in our DFT code (2 atoms): 14 s on 8 vCPUs (AMD EPYC).", "the guest's own crystal, relaxed in r²SCAN+rVV10, in our DFT code (2 atoms): 18 s on 8 vCPUs (AMD EPYC).", "the guest's own crystal, relaxed in PBEsol, in our DFT code (2 atoms): 10 s on 8 vCPUs (AMD EPYC)."]}